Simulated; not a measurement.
{"formula": "Y3C2Sb", "space_group": "P6_3/mmc", "property": "magnetic ground state among collinear orders", "method": {"name": "r²SCAN", "program": "dft", "known_error": "On metals with no moment on V to Ni or in an f shell in our tests, it told rightly whether a magnet has a net moment or is an antiferromagnet in 4 of 7, gave moments to 7 of 18 that have no magnetic order, and made weak magnets' moments several times too large. Its competing phases and elements may have used any of our builds. Put on one zero, their energies agreed within 0.13 meV per atom in nine of ten, but about one magnetic run in fifty ended in another state."}, "notes": ["The moments are spins alone, and a site's is that within a sphere whose radius is about 0.4 of its atom's shortest bond.", "The values with spin–orbit coupling rest on a further run, with no atom moved and the spins started along c. All the others leave it out."], "caution": "Some of these results are doubtful; see the notes after them.", "structure": {"cell": {"a": 3.618, "c": 21.595}, "sites": [["Y", "2a", 0, 0, 0], ["Y", "4f", "1/3", "2/3", 0.1292], ["C", "4f", "1/3", "2/3", 0.5729], ["Sb", "2b", 0, 0, 0.25]], "relaxed_in": "r²SCAN", "starting_structure": "a calculated one from the Open Quantum Materials Database"}, "values": {"magnetic_order": "ferromagnetic", "kind_of_order_is_decided_in_this_method": false, "net_moment_μB_per_formula_unit": 0.41, "magnetisation_T": 0.039, "site_moments_μB": {"C": 0.15}, "spin_polarisation_at_fermi_level_percent": -71, "with_spin_orbit": {"sizes_of_spin_moments_μB": {"C": 0.16}, "net_spin_moment_μB_per_formula_unit": 0.46}, "without_it_on_the_same_k_points": {"sizes_of_spin_moments_μB": {"C": 0.16}, "net_spin_moment_μB_per_formula_unit": 0.47}, "list_of_orders": [{"order": "parallel spins", "energy_meV_per_magnetic_atom": 0}, {"order": "no moments", "energy_meV_per_magnetic_atom": 4.2}]}, "ground_state": {"method": "r²SCAN", "program": "dft", "energy_above_hull_meV_per_atom": 178}, "notes_on_the_results": {"notes": ["By their coarse meshes of k-points, the list's energies can be several meV off.", "The polarisation is averaged over about 0.1 eV, and is negative since it favours the minority spin.", "The magnetic order is undecided, since a rougher run with opposed spins, which are slight within the atomic spheres, ended near or below parallel spins and wasn't followed up. The values are for the lowest of the other states. DFT often gives a metal weak moments that the real one lacks, so this one's may not be real.", "No state is clearly lower than this one, of those found from 11 collinear starts. The list's distances and energies, per C, are from rougher runs with fewer k-points, on the structure relaxed from parallel spins. With the full k-points, and relaxed only where that promised a gain, the best other state lies 7.3 meV per C higher. One rougher run, whose opposed spins are slight within the atomic spheres, ended 0.2 meV per C above parallel spins, and isn't counted among the other states. So parallel spins may lead by less or not at all."]}}